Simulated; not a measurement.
{"formula": "C9H9NNaO7PS", "space_group": "P-1", "property": "Bader charges", "method": {"name": "r²SCAN+rVV10, with Bader's analysis of the density", "program": "our DFT code", "known_error": "In our tests on over 100 crystals, our DFT code's and VASP's mean charges of an element differed by 0.01 e in the median, and by about 0.3 e at most, in perchlorates, where our DFT code's match a calculation with all the electrons."}, "notes": ["Sites are numbered by element in the order of the structure's list, and are given only where an element's atoms differ by 0.05 e or more.", "A Bader charge is not an oxidation state: in a salt it's usually smaller, and in an alloy it also counts how the atoms share the space.", "Our own script averages the atoms' charges, and gives any maximum of the density on a bond between two like atoms of a non-metal or metalloid to those atoms.", "The remaining notes are on the crystal's structure and ground state.", "The gap in r²SCAN+rVV10 is typically 20 to 30% too narrow, by our tests."], "values": {"mean_charges_e": {"Na": 0.9, "C": 0.6, "P": 3.44, "O": -1.34, "N": -1.28, "H": 0.08, "S": 0.16}, "charges_of_unlike_sites_e": {"C1": 1.71, "C2": 1.37, "C3": 0.0, "C4": 0.0, "C5": 1.72, "C6": 0.35, "C7": 0.08, "C8": 0.25, "C9": -0.09, "O1": -1.24, "O2": -1.54, "O3": -1.26, "O4": -1.27, "O5": -1.24, "O6": -1.25, "O7": -1.54, "H1": 0.67, "H2": -0.57, "H3": 0.13, "H4": 0.1, "H5": 0.66, "H6": -0.58, "H7": 0.11, "H8": 0.11, "H9": 0.13}, "mean_basin_volumes_Å3": {"Na": 8.8, "C": 7.8, "P": 4.8, "O": 17.8, "N": 10.6, "H": 5.9, "S": 26.8}}, "structure": {"cell": {"a": 6.206, "b": 8.836, "c": 11.626, "alpha": 98.76, "beta": 94.27, "gamma": 103.57}, "sites": [["Na", "2i", 0.2394, 0.2773, 0.2183], ["C", "2i", 0.0188, 0.6852, 0.5605], ["C", "2i", 0.0124, 0.9478, 0.3313], ["C", "2i", 0.0613, 0.2481, 0.5405], ["C", "2i", 0.0825, 0.8738, 0.4225], ["C", "2i", 0.2003, 0.1416, 0.9352], ["C", "2i", 0.2881, 0.0691, 0.8258], ["C", "2i", 0.2836, 0.3064, 0.5925], ["C", "2i", 0.3485, 0.2412, 0.6849], ["C", "2i", 0.459, 0.8803, 0.1652], ["P", "2i", 0.2189, 0.5823, 0.8494], ["O", "2i", 0.0483, 0.2176, 0.9147], ["O", "2i", 0.0629, 0.6827, 0.8912], ["O", "2i", 0.1067, 0.4048, 0.3888], ["O", "2i", 0.1276, 0.0627, 0.2959], ["O", "2i", 0.2353, 0.7353, 0.5891], ["O", "2i", 0.2728, 0.1263, 0.032], ["O", "2i", 0.385, 0.6489, 0.77], ["N", "2i", 0.206, 0.1179, 0.7201], ["H", "2i", -0.0032, 0.2594, 0.9933], ["H", "2i", 0.0897, 0.4331, 0.7934], ["H", "2i", 0.2311, 0.9407, 0.8183], ["H", "2i", 0.2525, 0.9197, 0.4632], ["H", "2i", 0.2858, 0.6925, 0.6607], ["H", "2i", 0.3375, 0.5512, 0.9482], ["H", "2i", 0.398, 0.4007, 0.5626], ["H", "2i", 0.3846, 0.8585, 0.0747], ["H", "2i", 0.39, 0.9672, 0.2168], ["S", "2i", 0.3974, 0.6981, 0.2265]], "relaxed_in": "r²SCAN+rVV10", "starting_structure": "a measured one from the Crystallography Open Database"}, "ground_state": {"method": "r²SCAN+rVV10", "program": "our DFT code", "energy_above_hull_meV_per_atom": 240, "magnetic_order": "none"}, "run_times": {"this_property": ["Our DFT code, r²SCAN+rVV10 single point with Bader charges (58 atoms, 72 k-points): 41 s on 16 vCPUs (AMD EPYC)."]}}